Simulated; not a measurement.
{"series": "interstitial H beside site 52 in a stack of HfO₂/SiO₂ on Si(001), and in stacks of the same bonding, by the high-κ layer's share of Zr", "what_changes": "the high-κ layer's share of Zr", "about": "These values are gathered from the members' own records, and the series may have further members that aren't given here. A pair of members is compared in the methods that have both. The methods disagree on it if two put it in opposite orders, each by more than any stated margin, and it's otherwise too close to tell if one is within that margin. Signs are counted likewise. A percentage is null where the mean size is within the margin. Agreement between methods doesn't show that they're right.", "quantities": [{"quantity": "the formation energy of charge 0, in eV, with atoms exchanged with their elements", "methods_and_checks": ["Plane-wave PAW DFT, with waves that fade out about a cutoff of 510 eV and end at 561, the one k-point (¼, ¼, ¼) and 0.01 eV of Gaussian smearing. The meta-GGA r²SCAN and the screened hybrid HSE06 each relaxed all the atoms, at a fixed lattice. Each cell is a periodic stack of 200 to 350 atoms or so, and a charge's images are corrected for in a model of layered dielectrics. Each charge has the lowest form that a search found near that site with the charge kept at the defect. Where a level lies outside the stack's gap, one of its charges is only metastable, and may lie several eV over a form that gives its carrier to the bands. A layer's band edges are calculated apart, in the same functional on a k-mesh, and lined up by the potential at its inner atoms. They are the bulk material's, and lack a thin layer's confinement, though a monolayer's are those of the lone sheet. A crystal's have r²SCAN's shift from spin–orbit coupling, which nothing else has, and a glass's lie in the tails of its bands. Against 10 measured levels of dangling bonds at Si and SiC under SiO₂, HSE06 was 0.58 eV off on average (28% of the gap). That failed our check, as it did no better between like cases than predicting no change. On Si its +1/0 levels were on average 0.31 eV too low (28%), and its 0/−1 levels 0.13 eV too high (12%). On SiC those of a C adatom over a second-layer C, which may not be the measured centre, were 2.01 eV too high (62%). Against 46 measured levels of main-group defects in bulk crystals, placed in the middle of such stacks' channels, HSE06 gave a value for 43, and was 0.13 eV off on average (7% of the gap). That missed our marks, but beat predicting no change between like cases. Against 24 measured levels of transition metals placed likewise, HSE06 was 0.18 eV off on average (13% of the gap). That passed our check. Against 9 measured levels in insulators, which are less surely assigned, HSE06 gave a value for 7, and was 0.54 eV off on average (8% of the insulator's calculated gap), mostly too low. That missed our marks, but beat predicting no change between like cases. Against 36 measured valence offsets at insulators, HSE06 was 0.73 eV off on average (36% of their size), mostly too low. That missed our marks, but beat predicting no change between like cases. HSE06's isotropic hyperfine couplings were a median of 22% from 9 measured ones. That missed our marks, but beat predicting no change between like cases."], "members": [{"member": "0%: interstitial H, 6.5 Å into the Si from interface 1, the upper (001) face of Si under SiO₂ (started beside Si52), from the valence edge of Si", "HSE06": 1.73, "HISS": 1.83, "r²SCAN": 1.62}, {"member": "48%: interstitial H, 6.5 Å into the Si from interface 1, the upper (001) face of Si under SiO₂ (started beside Si52), from the valence edge of Si", "HSE06": 1.73, "HISS": 1.83, "r²SCAN": 1.62}, {"member": "100%: interstitial H, 6.5 Å into the Si from interface 1, the upper (001) face of Si under SiO₂ (started beside Si52), from the valence edge of Si", "HSE06": 1.73, "HISS": 1.82, "r²SCAN": 1.62}], "agreement": {"margin": 0.05, "all methods": {"on_each_member's_sign": {"agree": 3, "disagree": 0}, "on_each_pair's_order": {"agree": 0, "disagree": 0, "too_close_to_tell": 3}}, "HISS against HSE06": {"on_each_member's_sign": {"agree": 3, "disagree": 0}, "on_each_pair's_order": {"agree": 0, "disagree": 0, "too_close_to_tell": 3}, "mean_difference": 0.0967, "mean_absolute_difference_as_percent_of_the_mean_size": 5.6, "mean_absolute_difference_in_changes_between_members_as_percent_of_their_mean_size": null}, "r²SCAN against HSE06": {"on_each_member's_sign": {"agree": 3, "disagree": 0}, "on_each_pair's_order": {"agree": 0, "disagree": 0, "too_close_to_tell": 3}, "mean_difference": -0.11, "mean_absolute_difference_as_percent_of_the_mean_size": 6.4, "mean_absolute_difference_in_changes_between_members_as_percent_of_their_mean_size": null}}}, {"quantity": "the formation energy of charge −1, in eV, with atoms exchanged with their elements and the Fermi level at the valence edge that each member names", "methods_and_checks": ["Plane-wave PAW DFT, with waves that fade out about a cutoff of 510 eV and end at 561, the one k-point (¼, ¼, ¼) and 0.01 eV of Gaussian smearing. The meta-GGA r²SCAN and the screened hybrid HSE06 each relaxed all the atoms, at a fixed lattice. Each cell is a periodic stack of 200 to 350 atoms or so, and a charge's images are corrected for in a model of layered dielectrics. Each charge has the lowest form that a search found near that site with the charge kept at the defect. Where a level lies outside the stack's gap, one of its charges is only metastable, and may lie several eV over a form that gives its carrier to the bands. A layer's band edges are calculated apart, in the same functional on a k-mesh, and lined up by the potential at its inner atoms. They are the bulk material's, and lack a thin layer's confinement, though a monolayer's are those of the lone sheet. A crystal's have r²SCAN's shift from spin–orbit coupling, which nothing else has, and a glass's lie in the tails of its bands. Against 10 measured levels of dangling bonds at Si and SiC under SiO₂, HSE06 was 0.58 eV off on average (28% of the gap). That failed our check, as it did no better between like cases than predicting no change. On Si its +1/0 levels were on average 0.31 eV too low (28%), and its 0/−1 levels 0.13 eV too high (12%). On SiC those of a C adatom over a second-layer C, which may not be the measured centre, were 2.01 eV too high (62%). Against 46 measured levels of main-group defects in bulk crystals, placed in the middle of such stacks' channels, HSE06 gave a value for 43, and was 0.13 eV off on average (7% of the gap). That missed our marks, but beat predicting no change between like cases. Against 24 measured levels of transition metals placed likewise, HSE06 was 0.18 eV off on average (13% of the gap). That passed our check. Against 9 measured levels in insulators, which are less surely assigned, HSE06 gave a value for 7, and was 0.54 eV off on average (8% of the insulator's calculated gap), mostly too low. That missed our marks, but beat predicting no change between like cases. Against 36 measured valence offsets at insulators, HSE06 was 0.73 eV off on average (36% of their size), mostly too low. That missed our marks, but beat predicting no change between like cases. HSE06's isotropic hyperfine couplings were a median of 22% from 9 measured ones. That missed our marks, but beat predicting no change between like cases."], "members": [{"member": "0%: interstitial H, 7.4 Å into the Si from interface 4, the lower (001) face of Si under SiO₂ (started beside Si52), from the valence edge of Si", "HSE06": 2.41, "HISS": 2.8, "r²SCAN": 2.15}, {"member": "48%: interstitial H, 7.4 Å into the Si from interface 4, the lower (001) face of Si under SiO₂ (started beside Si52), from the valence edge of Si", "HSE06": 2.41, "HISS": 2.8, "r²SCAN": 2.15}, {"member": "100%: interstitial H, 7.4 Å into the Si from interface 4, the lower (001) face of Si under SiO₂ (started beside Si52), from the valence edge of Si", "HSE06": 2.41, "HISS": 2.8, "r²SCAN": 2.15}], "agreement": {"margin": 0.05, "all methods": {"on_each_member's_sign": {"agree": 3, "disagree": 0}, "on_each_pair's_order": {"agree": 0, "disagree": 0, "too_close_to_tell": 3}}, "HISS against HSE06": {"on_each_member's_sign": {"agree": 3, "disagree": 0}, "on_each_pair's_order": {"agree": 0, "disagree": 0, "too_close_to_tell": 3}, "mean_difference": 0.39, "mean_absolute_difference_as_percent_of_the_mean_size": 16.2, "mean_absolute_difference_in_changes_between_members_as_percent_of_their_mean_size": null}, "r²SCAN against HSE06": {"on_each_member's_sign": {"agree": 3, "disagree": 0}, "on_each_pair's_order": {"agree": 0, "disagree": 0, "too_close_to_tell": 3}, "mean_difference": -0.26, "mean_absolute_difference_as_percent_of_the_mean_size": 10.8, "mean_absolute_difference_in_changes_between_members_as_percent_of_their_mean_size": null}}}, {"quantity": "the formation energy of charge +1, in eV, with atoms exchanged with their elements and the Fermi level at the valence edge that each member names", "methods_and_checks": ["Plane-wave PAW DFT, with waves that fade out about a cutoff of 510 eV and end at 561, the one k-point (¼, ¼, ¼) and 0.01 eV of Gaussian smearing. The meta-GGA r²SCAN and the screened hybrid HSE06 each relaxed all the atoms, at a fixed lattice. Each cell is a periodic stack of 200 to 350 atoms or so, and a charge's images are corrected for in a model of layered dielectrics. Each charge has the lowest form that a search found near that site with the charge kept at the defect. Where a level lies outside the stack's gap, one of its charges is only metastable, and may lie several eV over a form that gives its carrier to the bands. A layer's band edges are calculated apart, in the same functional on a k-mesh, and lined up by the potential at its inner atoms. They are the bulk material's, and lack a thin layer's confinement, though a monolayer's are those of the lone sheet. A crystal's have r²SCAN's shift from spin–orbit coupling, which nothing else has, and a glass's lie in the tails of its bands. Against 10 measured levels of dangling bonds at Si and SiC under SiO₂, HSE06 was 0.58 eV off on average (28% of the gap). That failed our check, as it did no better between like cases than predicting no change. On Si its +1/0 levels were on average 0.31 eV too low (28%), and its 0/−1 levels 0.13 eV too high (12%). On SiC those of a C adatom over a second-layer C, which may not be the measured centre, were 2.01 eV too high (62%). Against 46 measured levels of main-group defects in bulk crystals, placed in the middle of such stacks' channels, HSE06 gave a value for 43, and was 0.13 eV off on average (7% of the gap). That missed our marks, but beat predicting no change between like cases. Against 24 measured levels of transition metals placed likewise, HSE06 was 0.18 eV off on average (13% of the gap). That passed our check. Against 9 measured levels in insulators, which are less surely assigned, HSE06 gave a value for 7, and was 0.54 eV off on average (8% of the insulator's calculated gap), mostly too low. That missed our marks, but beat predicting no change between like cases. Against 36 measured valence offsets at insulators, HSE06 was 0.73 eV off on average (36% of their size), mostly too low. That missed our marks, but beat predicting no change between like cases. HSE06's isotropic hyperfine couplings were a median of 22% from 9 measured ones. That missed our marks, but beat predicting no change between like cases."], "members": [{"member": "0%: interstitial H, 7.8 Å into the Si from interface 4, the lower (001) face of Si under SiO₂ (started beside Si52), from the valence edge of Si", "HSE06": 0.83, "HISS": 0.67, "r²SCAN": 1.02}, {"member": "48%: interstitial H, 7.8 Å into the Si from interface 4, the lower (001) face of Si under SiO₂ (started beside Si52), from the valence edge of Si", "HSE06": 0.83, "HISS": 0.66, "r²SCAN": 1.02}, {"member": "100%: interstitial H, 7.8 Å into the Si from interface 4, the lower (001) face of Si under SiO₂ (started beside Si52), from the valence edge of Si", "HSE06": 0.82, "HISS": 0.65, "r²SCAN": 1.02}], "agreement": {"margin": 0.05, "all methods": {"on_each_member's_sign": {"agree": 3, "disagree": 0}, "on_each_pair's_order": {"agree": 0, "disagree": 0, "too_close_to_tell": 3}}, "HISS against HSE06": {"on_each_member's_sign": {"agree": 3, "disagree": 0}, "on_each_pair's_order": {"agree": 0, "disagree": 0, "too_close_to_tell": 3}, "mean_difference": -0.167, "mean_absolute_difference_as_percent_of_the_mean_size": 20.2, "mean_absolute_difference_in_changes_between_members_as_percent_of_their_mean_size": null}, "r²SCAN against HSE06": {"on_each_member's_sign": {"agree": 3, "disagree": 0}, "on_each_pair's_order": {"agree": 0, "disagree": 0, "too_close_to_tell": 3}, "mean_difference": 0.193, "mean_absolute_difference_as_percent_of_the_mean_size": 23.4, "mean_absolute_difference_in_changes_between_members_as_percent_of_their_mean_size": null}}}, {"quantity": "the level +1/0, in eV over the valence edge that each member names", "methods_and_checks": ["Plane-wave PAW DFT, with waves that fade out about a cutoff of 510 eV and end at 561, the one k-point (¼, ¼, ¼) and 0.01 eV of Gaussian smearing. The meta-GGA r²SCAN and the screened hybrid HSE06 each relaxed all the atoms, at a fixed lattice. Each cell is a periodic stack of 200 to 350 atoms or so, and a charge's images are corrected for in a model of layered dielectrics. Each charge has the lowest form that a search found near that site with the charge kept at the defect. Where a level lies outside the stack's gap, one of its charges is only metastable, and may lie several eV over a form that gives its carrier to the bands. A layer's band edges are calculated apart, in the same functional on a k-mesh, and lined up by the potential at its inner atoms. They are the bulk material's, and lack a thin layer's confinement, though a monolayer's are those of the lone sheet. A crystal's have r²SCAN's shift from spin–orbit coupling, which nothing else has, and a glass's lie in the tails of its bands. Against 10 measured levels of dangling bonds at Si and SiC under SiO₂, HSE06 was 0.58 eV off on average (28% of the gap). That failed our check, as it did no better between like cases than predicting no change. On Si its +1/0 levels were on average 0.31 eV too low (28%), and its 0/−1 levels 0.13 eV too high (12%). On SiC those of a C adatom over a second-layer C, which may not be the measured centre, were 2.01 eV too high (62%). Against 46 measured levels of main-group defects in bulk crystals, placed in the middle of such stacks' channels, HSE06 gave a value for 43, and was 0.13 eV off on average (7% of the gap). That missed our marks, but beat predicting no change between like cases. Against 24 measured levels of transition metals placed likewise, HSE06 was 0.18 eV off on average (13% of the gap). That passed our check. Against 9 measured levels in insulators, which are less surely assigned, HSE06 gave a value for 7, and was 0.54 eV off on average (8% of the insulator's calculated gap), mostly too low. That missed our marks, but beat predicting no change between like cases. Against 36 measured valence offsets at insulators, HSE06 was 0.73 eV off on average (36% of their size), mostly too low. That missed our marks, but beat predicting no change between like cases. HSE06's isotropic hyperfine couplings were a median of 22% from 9 measured ones. That missed our marks, but beat predicting no change between like cases."], "members": [{"member": "0%: interstitial H, in charge +1, 7.8 Å into the Si from interface 4, the lower (001) face of Si under SiO₂; in charge 0, 6.5 Å into the Si from interface 1, the upper (001) face of Si under SiO₂ (started beside Si52), from the valence edge of Si", "note": "In HSE06 these two charges are never the lowest together.", "HSE06": 0.9, "TASK": 0.7, "r²SCAN": 0.6}, {"member": "48%: interstitial H, in charge +1, 7.8 Å into the Si from interface 4, the lower (001) face of Si under SiO₂; in charge 0, 6.5 Å into the Si from interface 1, the upper (001) face of Si under SiO₂ (started beside Si52), from the valence edge of Si", "note": "In HSE06 these two charges are never the lowest together.", "HSE06": 0.91, "TASK": 0.71, "r²SCAN": 0.6}, {"member": "100%: interstitial H, in charge +1, 7.8 Å into the Si from interface 4, the lower (001) face of Si under SiO₂; in charge 0, 6.5 Å into the Si from interface 1, the upper (001) face of Si under SiO₂ (started beside Si52), from the valence edge of Si", "note": "In HSE06 these two charges are never the lowest together.", "HSE06": 0.91, "HISS": 1.17, "TASK": 0.71, "r²SCAN": 0.6}]}, {"quantity": "the level +1/−1, in eV over the valence edge that each member names", "methods_and_checks": ["Plane-wave PAW DFT, with waves that fade out about a cutoff of 510 eV and end at 561, the one k-point (¼, ¼, ¼) and 0.01 eV of Gaussian smearing. The meta-GGA r²SCAN and the screened hybrid HSE06 each relaxed all the atoms, at a fixed lattice. Each cell is a periodic stack of 200 to 350 atoms or so, and a charge's images are corrected for in a model of layered dielectrics. Each charge has the lowest form that a search found near that site with the charge kept at the defect. Where a level lies outside the stack's gap, one of its charges is only metastable, and may lie several eV over a form that gives its carrier to the bands. A layer's band edges are calculated apart, in the same functional on a k-mesh, and lined up by the potential at its inner atoms. They are the bulk material's, and lack a thin layer's confinement, though a monolayer's are those of the lone sheet. A crystal's have r²SCAN's shift from spin–orbit coupling, which nothing else has, and a glass's lie in the tails of its bands. Against 10 measured levels of dangling bonds at Si and SiC under SiO₂, HSE06 was 0.58 eV off on average (28% of the gap). That failed our check, as it did no better between like cases than predicting no change. On Si its +1/0 levels were on average 0.31 eV too low (28%), and its 0/−1 levels 0.13 eV too high (12%). On SiC those of a C adatom over a second-layer C, which may not be the measured centre, were 2.01 eV too high (62%). Against 46 measured levels of main-group defects in bulk crystals, placed in the middle of such stacks' channels, HSE06 gave a value for 43, and was 0.13 eV off on average (7% of the gap). That missed our marks, but beat predicting no change between like cases. Against 24 measured levels of transition metals placed likewise, HSE06 was 0.18 eV off on average (13% of the gap). That passed our check. Against 9 measured levels in insulators, which are less surely assigned, HSE06 gave a value for 7, and was 0.54 eV off on average (8% of the insulator's calculated gap), mostly too low. That missed our marks, but beat predicting no change between like cases. Against 36 measured valence offsets at insulators, HSE06 was 0.73 eV off on average (36% of their size), mostly too low. That missed our marks, but beat predicting no change between like cases. HSE06's isotropic hyperfine couplings were a median of 22% from 9 measured ones. That missed our marks, but beat predicting no change between like cases."], "members": [{"member": "0%: interstitial H, in charge +1, 7.8 Å into the Si from interface 4, the lower (001) face of Si under SiO₂; in charge −1, 7.4 Å into the Si from interface 4, the lower (001) face of Si under SiO₂ (started beside Si52), from the valence edge of Si", "HSE06": 0.79, "HISS": 1.06, "TASK": 0.66, "r²SCAN": 0.57}, {"member": "48%: interstitial H, in charge +1, 7.8 Å into the Si from interface 4, the lower (001) face of Si under SiO₂; in charge −1, 7.4 Å into the Si from interface 4, the lower (001) face of Si under SiO₂ (started beside Si52), from the valence edge of Si", "HSE06": 0.79, "HISS": 1.07, "TASK": 0.66, "r²SCAN": 0.56}, {"member": "100%: interstitial H, in charge +1, 7.8 Å into the Si from interface 4, the lower (001) face of Si under SiO₂; in charge −1, 7.4 Å into the Si from interface 4, the lower (001) face of Si under SiO₂ (started beside Si52), from the valence edge of Si", "HSE06": 0.79, "HISS": 1.07, "TASK": 0.66, "r²SCAN": 0.56}], "agreement": {"margin": 0.05, "HISS against HSE06": {"on_each_member's_sign": {"agree": 3, "disagree": 0}, "on_each_pair's_order": {"agree": 0, "disagree": 0, "too_close_to_tell": 3}, "mean_difference": 0.277, "mean_absolute_difference_as_percent_of_the_mean_size": 35.0, "mean_absolute_difference_in_changes_between_members_as_percent_of_their_mean_size": null}, "TASK against HSE06": {"on_each_member's_sign": {"agree": 3, "disagree": 0}, "on_each_pair's_order": {"agree": 0, "disagree": 0, "too_close_to_tell": 3}, "mean_difference": -0.13, "mean_absolute_difference_as_percent_of_the_mean_size": 16.5, "mean_absolute_difference_in_changes_between_members_as_percent_of_their_mean_size": null}, "r²SCAN against HSE06": {"on_each_member's_sign": {"agree": 3, "disagree": 0}, "on_each_pair's_order": {"agree": 0, "disagree": 0, "too_close_to_tell": 3}, "mean_difference": -0.227, "mean_absolute_difference_as_percent_of_the_mean_size": 28.7, "mean_absolute_difference_in_changes_between_members_as_percent_of_their_mean_size": null}}}, {"quantity": "the level 0/−1, in eV over the valence edge that each member names", "methods_and_checks": ["Plane-wave PAW DFT, with waves that fade out about a cutoff of 510 eV and end at 561, the one k-point (¼, ¼, ¼) and 0.01 eV of Gaussian smearing. The meta-GGA r²SCAN and the screened hybrid HSE06 each relaxed all the atoms, at a fixed lattice. Each cell is a periodic stack of 200 to 350 atoms or so, and a charge's images are corrected for in a model of layered dielectrics. Each charge has the lowest form that a search found near that site with the charge kept at the defect. Where a level lies outside the stack's gap, one of its charges is only metastable, and may lie several eV over a form that gives its carrier to the bands. A layer's band edges are calculated apart, in the same functional on a k-mesh, and lined up by the potential at its inner atoms. They are the bulk material's, and lack a thin layer's confinement, though a monolayer's are those of the lone sheet. A crystal's have r²SCAN's shift from spin–orbit coupling, which nothing else has, and a glass's lie in the tails of its bands. Against 10 measured levels of dangling bonds at Si and SiC under SiO₂, HSE06 was 0.58 eV off on average (28% of the gap). That failed our check, as it did no better between like cases than predicting no change. On Si its +1/0 levels were on average 0.31 eV too low (28%), and its 0/−1 levels 0.13 eV too high (12%). On SiC those of a C adatom over a second-layer C, which may not be the measured centre, were 2.01 eV too high (62%). Against 46 measured levels of main-group defects in bulk crystals, placed in the middle of such stacks' channels, HSE06 gave a value for 43, and was 0.13 eV off on average (7% of the gap). That missed our marks, but beat predicting no change between like cases. Against 24 measured levels of transition metals placed likewise, HSE06 was 0.18 eV off on average (13% of the gap). That passed our check. Against 9 measured levels in insulators, which are less surely assigned, HSE06 gave a value for 7, and was 0.54 eV off on average (8% of the insulator's calculated gap), mostly too low. That missed our marks, but beat predicting no change between like cases. Against 36 measured valence offsets at insulators, HSE06 was 0.73 eV off on average (36% of their size), mostly too low. That missed our marks, but beat predicting no change between like cases. HSE06's isotropic hyperfine couplings were a median of 22% from 9 measured ones. That missed our marks, but beat predicting no change between like cases."], "members": [{"member": "0%: interstitial H, in charge 0, 6.5 Å into the Si from interface 1, the upper (001) face of Si under SiO₂; in charge −1, 7.4 Å into the Si from interface 4, the lower (001) face of Si under SiO₂ (started beside Si52), from the valence edge of Si", "note": "In HSE06 these two charges are never the lowest together.", "HSE06": 0.67, "HISS": 0.97, "TASK": 0.61, "r²SCAN": 0.53}, {"member": "48%: interstitial H, in charge 0, 6.5 Å into the Si from interface 1, the upper (001) face of Si under SiO₂; in charge −1, 7.4 Å into the Si from interface 4, the lower (001) face of Si under SiO₂ (started beside Si52), from the valence edge of Si", "note": "In HSE06 these two charges are never the lowest together.", "HSE06": 0.68, "HISS": 0.97, "TASK": 0.61, "r²SCAN": 0.53}, {"member": "100%: interstitial H, in charge 0, 6.5 Å into the Si from interface 1, the upper (001) face of Si under SiO₂; in charge −1, 7.4 Å into the Si from interface 4, the lower (001) face of Si under SiO₂ (started beside Si52), from the valence edge of Si", "note": "In HSE06 these two charges are never the lowest together.", "HSE06": 0.68, "HISS": 0.97, "TASK": 0.62, "r²SCAN": 0.53}], "agreement": {"margin": 0.05, "HISS against HSE06": {"on_each_member's_sign": {"agree": 3, "disagree": 0}, "on_each_pair's_order": {"agree": 0, "disagree": 0, "too_close_to_tell": 3}, "mean_difference": 0.293, "mean_absolute_difference_as_percent_of_the_mean_size": 43.3, "mean_absolute_difference_in_changes_between_members_as_percent_of_their_mean_size": null}, "TASK against HSE06": {"on_each_member's_sign": {"agree": 3, "disagree": 0}, "on_each_pair's_order": {"agree": 0, "disagree": 0, "too_close_to_tell": 3}, "mean_difference": -0.0633, "mean_absolute_difference_as_percent_of_the_mean_size": 9.4, "mean_absolute_difference_in_changes_between_members_as_percent_of_their_mean_size": null}, "r²SCAN against HSE06": {"on_each_member's_sign": {"agree": 3, "disagree": 0}, "on_each_pair's_order": {"agree": 0, "disagree": 0, "too_close_to_tell": 3}, "mean_difference": -0.147, "mean_absolute_difference_as_percent_of_the_mean_size": 21.7, "mean_absolute_difference_in_changes_between_members_as_percent_of_their_mean_size": null}}}]}